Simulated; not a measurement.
{"series": "A free film of a compound in the phase monoclinic (P2₁/c) with (010) faces, 5 layers of cations thick, at its crystal's own lattice, bare", "what_changes": "the compound", "about": "These values are gathered from the members' own records, and the series may have further members that aren't given here. A pair of members is compared in the methods that have both. The methods disagree on it if two put it in opposite orders, each by more than any stated margin, and it's otherwise too close to tell if one is within that margin. Signs are counted likewise. A percentage is null where the mean size is within the margin. Agreement between methods doesn't show that they're right.", "quantities": [{"quantity": "the mean surface energy of its two faces, in J/m²", "methods_and_checks": ["Single points, in VASP unless another code is named, on r²SCAN+rVV10 structures that the learned potential PET-MAD searched, at 0 K with static nuclei. One-shot HSE06 is HSE06's energy and levels on r²SCAN+rVV10's orbitals, without self-consistency. r²SCAN+rVV10's bare surface energies, as means over Wulff shapes, against 17 measured on oxides, nearly all by calorimetry on powders: 28% off on average (our mark is 25%), and 7 are too large in size; the changes between them are 79% off (mark 50%), and 37 of 49 go the right way. This missed our marks. The measurements disagree too: monoclinic ZrO2 has 3.45 J/m² by its heat of solution (Radha et al., 2009), and 1.93 by that of adsorbing water (Drazin and Castro, 2015). r²SCAN+rVV10's shifts of the outer atoms, against 18 from diffraction on TiO2, Al2O3, MgO and ZnO: 64% off on average (our mark is 40%), and 12 are too large in size; 16 of 18 have the right sign. This missed our marks. A search with twice the effort, from another seed, found a lower form, by over 0.02 J/m², in 0 of 40 bare films that keep their phase. The largest gain was 0.00 J/m², or 0% of their mean surface energy. The records give the forms so found, but a film with no such start may have missed as much."], "members": [{"member": "HfO2", "note": "It narrowly fails our marks itself, but is counted as keeping its phase, since it has a thicker film's faces.", "r²SCAN+rVV10": 1.795, "r²SCAN": 1.568, "PBEsol": 1.481, "LDA": 1.728, "one-shot HSE06": 1.441, "HSE06": 1.44}, {"member": "ZrO2", "note": "It narrowly fails our marks itself, but is counted as keeping its phase, since it has a thicker film's faces.", "r²SCAN+rVV10": 1.611, "r²SCAN": 1.402, "PBEsol": 1.341, "LDA": 1.583, "one-shot HSE06": 1.312, "HSE06": 1.313}, {"member": "Hf0.5Zr0.5O2", "note": "It narrowly fails our marks itself, but is counted as keeping its phase, since it has a thicker film's faces.", "r²SCAN+rVV10": 1.692, "r²SCAN": 1.474, "PBEsol": 1.402, "LDA": 1.646, "one-shot HSE06": 1.369, "HSE06": 1.368}], "agreement": {"margin": 0.02, "all methods": {"on_each_member's_sign": {"agree": 3, "disagree": 0}, "on_each_pair's_order": {"agree": 3, "disagree": 0}}, "r²SCAN against r²SCAN+rVV10": {"on_each_member's_sign": {"agree": 3, "disagree": 0}, "on_each_pair's_order": {"agree": 3, "disagree": 0}, "mean_difference": -0.218, "mean_absolute_difference_as_percent_of_the_mean_size": 12.8, "mean_absolute_difference_in_changes_between_members_as_percent_of_their_mean_size": 9.8}, "PBEsol against r²SCAN+rVV10": {"on_each_member's_sign": {"agree": 3, "disagree": 0}, "on_each_pair's_order": {"agree": 3, "disagree": 0}, "mean_difference": -0.291, "mean_absolute_difference_as_percent_of_the_mean_size": 17.1, "mean_absolute_difference_in_changes_between_members_as_percent_of_their_mean_size": 23.9}, "LDA against r²SCAN+rVV10": {"on_each_member's_sign": {"agree": 3, "disagree": 0}, "on_each_pair's_order": {"agree": 3, "disagree": 0}, "mean_difference": -0.047, "mean_absolute_difference_as_percent_of_the_mean_size": 2.8, "mean_absolute_difference_in_changes_between_members_as_percent_of_their_mean_size": 21.2}, "one-shot HSE06 against r²SCAN+rVV10": {"on_each_member's_sign": {"agree": 3, "disagree": 0}, "on_each_pair's_order": {"agree": 3, "disagree": 0}, "mean_difference": -0.325, "mean_absolute_difference_as_percent_of_the_mean_size": 19.1, "mean_absolute_difference_in_changes_between_members_as_percent_of_their_mean_size": 29.9}, "HSE06 against r²SCAN+rVV10": {"on_each_member's_sign": {"agree": 3, "disagree": 0}, "on_each_pair's_order": {"agree": 3, "disagree": 0}, "mean_difference": -0.326, "mean_absolute_difference_as_percent_of_the_mean_size": 19.2, "mean_absolute_difference_in_changes_between_members_as_percent_of_their_mean_size": 31.0}}}, {"quantity": "the film's energy over the compound's usual crystal, in meV per cation", "methods_and_checks": ["Single points, in VASP unless another code is named, on r²SCAN+rVV10 structures that the learned potential PET-MAD searched, at 0 K with static nuclei. One-shot HSE06 is HSE06's energy and levels on r²SCAN+rVV10's orbitals, without self-consistency. r²SCAN+rVV10's bare surface energies, as means over Wulff shapes, against 17 measured on oxides, nearly all by calorimetry on powders: 28% off on average (our mark is 25%), and 7 are too large in size; the changes between them are 79% off (mark 50%), and 37 of 49 go the right way. This missed our marks. The measurements disagree too: monoclinic ZrO2 has 3.45 J/m² by its heat of solution (Radha et al., 2009), and 1.93 by that of adsorbing water (Drazin and Castro, 2015). r²SCAN+rVV10's shifts of the outer atoms, against 18 from diffraction on TiO2, Al2O3, MgO and ZnO: 64% off on average (our mark is 40%), and 12 are too large in size; 16 of 18 have the right sign. This missed our marks. A search with twice the effort, from another seed, found a lower form, by over 0.02 J/m², in 0 of 40 bare films that keep their phase. The largest gain was 0.00 J/m², or 0% of their mean surface energy. The records give the forms so found, but a film with no such start may have missed as much."], "members": [{"member": "HfO2", "note": "It narrowly fails our marks itself, but is counted as keeping its phase, since it has a thicker film's faces.", "r²SCAN+rVV10": 590.5, "r²SCAN": 515.9, "PBEsol": 487.2, "LDA": 568.5, "one-shot HSE06": 474.1, "HSE06": 473.7}, {"member": "ZrO2", "note": "It narrowly fails our marks itself, but is counted as keeping its phase, since it has a thicker film's faces.", "r²SCAN+rVV10": 539.0, "r²SCAN": 469.0, "PBEsol": 448.6, "LDA": 529.4, "one-shot HSE06": 438.9, "HSE06": 439.4}, {"member": "Hf0.5Zr0.5O2", "note": "It narrowly fails our marks itself, but is counted as keeping its phase, since it has a thicker film's faces.", "r²SCAN+rVV10": 561.1, "r²SCAN": 488.8, "PBEsol": 465.0, "LDA": 545.7, "one-shot HSE06": 453.8, "HSE06": 453.7}], "agreement": {"margin": 3.0, "all methods": {"on_each_member's_sign": {"agree": 3, "disagree": 0}, "on_each_pair's_order": {"agree": 3, "disagree": 0}}, "r²SCAN against r²SCAN+rVV10": {"on_each_member's_sign": {"agree": 3, "disagree": 0}, "on_each_pair's_order": {"agree": 3, "disagree": 0}, "mean_difference": -72.3, "mean_absolute_difference_as_percent_of_the_mean_size": 12.8, "mean_absolute_difference_in_changes_between_members_as_percent_of_their_mean_size": 8.9}, "PBEsol against r²SCAN+rVV10": {"on_each_member's_sign": {"agree": 3, "disagree": 0}, "on_each_pair's_order": {"agree": 3, "disagree": 0}, "mean_difference": -96.6, "mean_absolute_difference_as_percent_of_the_mean_size": 17.1, "mean_absolute_difference_in_changes_between_members_as_percent_of_their_mean_size": 25.0}, "LDA against r²SCAN+rVV10": {"on_each_member's_sign": {"agree": 3, "disagree": 0}, "on_each_pair's_order": {"agree": 3, "disagree": 0}, "mean_difference": -15.7, "mean_absolute_difference_as_percent_of_the_mean_size": 2.8, "mean_absolute_difference_in_changes_between_members_as_percent_of_their_mean_size": 24.1}, "one-shot HSE06 against r²SCAN+rVV10": {"on_each_member's_sign": {"agree": 3, "disagree": 0}, "on_each_pair's_order": {"agree": 3, "disagree": 0}, "mean_difference": -108.0, "mean_absolute_difference_as_percent_of_the_mean_size": 19.2, "mean_absolute_difference_in_changes_between_members_as_percent_of_their_mean_size": 31.7}, "HSE06 against r²SCAN+rVV10": {"on_each_member's_sign": {"agree": 3, "disagree": 0}, "on_each_pair's_order": {"agree": 3, "disagree": 0}, "mean_difference": -108.0, "mean_absolute_difference_as_percent_of_the_mean_size": 19.2, "mean_absolute_difference_in_changes_between_members_as_percent_of_their_mean_size": 33.4}}}, {"quantity": "the film's gap, in eV", "methods_and_checks": ["Single points, in VASP unless another code is named, on r²SCAN+rVV10 structures that the learned potential PET-MAD searched, at 0 K with static nuclei. One-shot HSE06 is HSE06's energy and levels on r²SCAN+rVV10's orbitals, without self-consistency. The crystals' ionisation energies in HSE06, one-shot or self-consistent, against 9 from photoemission on oxides and GaN: 7% off on average (our mark is 10%), and 3 are too large in size; the changes between them are 71% off (mark 50%), and 24 of 27 go the right way. This missed our marks. A search with twice the effort, from another seed, found a lower form, by over 0.02 J/m², in 0 of 40 bare films that keep their phase. The largest gain was 0.00 J/m², or 0% of their mean surface energy. The records give the forms so found, but a film with no such start may have missed as much. One-shot gaps are wider than self-consistent ones by 10% in TiO2, 32% in CeO2, and within 5% of them in our other compounds that had both."], "members": [{"member": "HfO2", "note": "It narrowly fails our marks itself, but is counted as keeping its phase, since it has a thicker film's faces.", "r²SCAN+rVV10": 3.9, "one-shot HSE06": 5.1, "HSE06": 5.01}, {"member": "ZrO2", "note": "It narrowly fails our marks itself, but is counted as keeping its phase, since it has a thicker film's faces.", "r²SCAN+rVV10": 3.58, "one-shot HSE06": 4.75, "HSE06": 4.66}, {"member": "Hf0.5Zr0.5O2", "note": "It narrowly fails our marks itself, but is counted as keeping its phase, since it has a thicker film's faces.", "r²SCAN+rVV10": 3.71, "one-shot HSE06": 4.88, "HSE06": 4.79}], "agreement": {"margin": 0.05, "all methods": {"on_each_member's_sign": {"agree": 3, "disagree": 0}, "on_each_pair's_order": {"agree": 3, "disagree": 0}}, "one-shot HSE06 against r²SCAN+rVV10": {"on_each_member's_sign": {"agree": 3, "disagree": 0}, "on_each_pair's_order": {"agree": 3, "disagree": 0}, "mean_difference": 1.18, "mean_absolute_difference_as_percent_of_the_mean_size": 31.6, "mean_absolute_difference_in_changes_between_members_as_percent_of_their_mean_size": 9.4}, "HSE06 against r²SCAN+rVV10": {"on_each_member's_sign": {"agree": 3, "disagree": 0}, "on_each_pair's_order": {"agree": 3, "disagree": 0}, "mean_difference": 1.09, "mean_absolute_difference_as_percent_of_the_mean_size": 29.2, "mean_absolute_difference_in_changes_between_members_as_percent_of_their_mean_size": 9.4}}}, {"quantity": "the crystal's ionisation energy through the film's faces, as their mean, in eV", "methods_and_checks": ["Single points, in VASP unless another code is named, on r²SCAN+rVV10 structures that the learned potential PET-MAD searched, at 0 K with static nuclei. One-shot HSE06 is HSE06's energy and levels on r²SCAN+rVV10's orbitals, without self-consistency. The crystals' ionisation energies in HSE06, one-shot or self-consistent, against 9 from photoemission on oxides and GaN: 7% off on average (our mark is 10%), and 3 are too large in size; the changes between them are 71% off (mark 50%), and 24 of 27 go the right way. This missed our marks. A search with twice the effort, from another seed, found a lower form, by over 0.02 J/m², in 0 of 40 bare films that keep their phase. The largest gain was 0.00 J/m², or 0% of their mean surface energy. The records give the forms so found, but a film with no such start may have missed as much. One-shot gaps are wider than self-consistent ones by 10% in TiO2, 32% in CeO2, and within 5% of them in our other compounds that had both."], "members": [{"member": "HfO2", "note": "It narrowly fails our marks itself, but is counted as keeping its phase, since it has a thicker film's faces.", "r²SCAN+rVV10": 8.24, "one-shot HSE06": 8.97, "HSE06": 8.99}, {"member": "ZrO2", "note": "It narrowly fails our marks itself, but is counted as keeping its phase, since it has a thicker film's faces.", "r²SCAN+rVV10": 8.07, "one-shot HSE06": 8.8, "HSE06": 8.81}, {"member": "Hf0.5Zr0.5O2", "note": "It narrowly fails our marks itself, but is counted as keeping its phase, since it has a thicker film's faces.", "r²SCAN+rVV10": 8.14, "one-shot HSE06": 8.87, "HSE06": 8.88}], "agreement": {"margin": 0.05, "all methods": {"on_each_member's_sign": {"agree": 3, "disagree": 0}, "on_each_pair's_order": {"agree": 3, "disagree": 0}}, "one-shot HSE06 against r²SCAN+rVV10": {"on_each_member's_sign": {"agree": 3, "disagree": 0}, "on_each_pair's_order": {"agree": 3, "disagree": 0}, "mean_difference": 0.73, "mean_absolute_difference_as_percent_of_the_mean_size": 9.0, "mean_absolute_difference_in_changes_between_members_as_percent_of_their_mean_size": 0.0}, "HSE06 against r²SCAN+rVV10": {"on_each_member's_sign": {"agree": 3, "disagree": 0}, "on_each_pair's_order": {"agree": 3, "disagree": 0}, "mean_difference": 0.743, "mean_absolute_difference_as_percent_of_the_mean_size": 9.1, "mean_absolute_difference_in_changes_between_members_as_percent_of_their_mean_size": 5.9}}}, {"quantity": "the mean surface stress, in N/m", "methods_and_checks": ["Single points, in VASP unless another code is named, on r²SCAN+rVV10 structures that the learned potential PET-MAD searched, at 0 K with static nuclei. One-shot HSE06 is HSE06's energy and levels on r²SCAN+rVV10's orbitals, without self-consistency. It hasn't been checked against measurements. A search with twice the effort, from another seed, found a lower form, by over 0.02 J/m², in 0 of 40 bare films that keep their phase. The largest gain was 0.00 J/m², or 0% of their mean surface energy. The records give the forms so found, but a film with no such start may have missed as much."], "members": [{"member": "HfO2", "note": "It narrowly fails our marks itself, but is counted as keeping its phase, since it has a thicker film's faces.", "r²SCAN+rVV10": 2.83}, {"member": "ZrO2", "note": "It narrowly fails our marks itself, but is counted as keeping its phase, since it has a thicker film's faces.", "r²SCAN+rVV10": 2.52}, {"member": "Hf0.5Zr0.5O2", "note": "It narrowly fails our marks itself, but is counted as keeping its phase, since it has a thicker film's faces.", "r²SCAN+rVV10": 2.6}]}]}